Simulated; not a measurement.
{"material": "amorphous Co₆₉Y₂₄B₇", "nominal_atomic_percent": {"B": 7.0, "Co": 69.0, "Y": 24.0}, "how_its_cells_were_made": "The learned potential PET-OMat-S 1.0 cooled 4 melts of about 100 atoms (starting temperature 3300 to 3600 K) at 90 to 99 K/ps, with its pressure corrected to DFT's, to 45% of their starting temperature, and then to 300 K in a few ps. VASP, in r²SCAN at one k-point, with collinear spin from a ferromagnetic start, then relaxed each glass's atoms and volume at 0 K. So fast a quench leaves more disorder than a real glass has, and the composition may really crystallise or unmix.", "cell": "Number 1 of 4. One cell's values scatter about the glass's.", "atoms_in_the_cell": {"B": 7, "Co": 69, "Y": 24}, "structure": {"method": "A learned potential's quench, relaxed in r²SCAN by VASP.", "cubic_cell_side_angstrom": 11.465, "positions_angstrom": {"B": [[4.94, 4.76, 7.47], [2.13, 0.51, 8.47], [0.76, 8.22, 9.71], [2.19, 8.88, 1.08], [9.59, 9.51, 1.35], [6.04, 10.74, 0.7], [9.4, 5.6, 2.03]], "Co": [[2.6, 0.22, 10.6], [5.3, 1.46, 3.53], [0.66, 2.27, 5.25], [1.27, 7.32, 0.03], [3.89, 6.56, 7.1], [1.03, 4.43, 10.78], [6.39, 7.06, 10.78], [3.42, 11.06, 6.96], [9.39, 7.62, 1.83], [6.74, 4.69, 11.03], [11.0, 6.13, 0.84], [10.92, 4.14, 5.07], [7.96, 4.27, 1.64], [3.59, 9.47, 2.7], [8.54, 11.39, 6.24], [1.88, 10.9, 1.43], [2.22, 7.41, 2.54], [7.93, 8.7, 0.25], [0.09, 8.63, 1.64], [7.03, 6.6, 1.59], [3.58, 2.89, 2.4], [3.22, 5.23, 2.85], [8.98, 11.08, 8.6], [6.11, 6.74, 7.3], [4.01, 0.69, 1.44], [1.42, 3.41, 3.39], [10.71, 9.47, 9.05], [8.87, 5.23, 9.22], [4.94, 3.88, 3.92], [7.37, 11.01, 10.6], [6.96, 5.11, 3.65], [3.93, 1.37, 8.81], [5.42, 3.15, 8.91], [4.9, 10.56, 5.04], [7.04, 4.56, 8.02], [7.58, 9.01, 2.7], [7.09, 2.81, 3.9], [3.33, 3.69, 8.06], [4.86, 7.89, 9.03], [10.86, 11.11, 1.41], [5.66, 10.65, 2.75], [0.35, 0.52, 3.53], [0.78, 9.86, 11.14], [8.29, 6.93, 3.63], [3.92, 10.34, 9.12], [1.49, 5.0, 1.48], [7.23, 0.32, 4.3], [2.78, 8.78, 10.38], [10.92, 4.2, 2.49], [9.52, 10.44, 10.95], [8.13, 10.94, 1.48], [2.14, 1.95, 7.04], [5.12, 0.41, 10.63], [1.81, 2.54, 9.57], [1.13, 9.8, 3.25], [8.69, 6.24, 11.35], [10.89, 6.37, 9.77], [10.35, 8.22, 11.11], [2.74, 8.45, 7.95], [4.81, 8.95, 6.91], [9.51, 9.51, 7.0], [5.55, 4.64, 1.8], [5.7, 9.36, 10.52], [5.81, 8.69, 1.33], [9.09, 4.47, 3.78], [1.46, 10.11, 8.78], [5.19, 5.56, 9.36], [5.9, 5.03, 5.71], [3.97, 10.03, 0.47]], "Y": [[11.25, 0.77, 9.82], [8.76, 2.6, 6.16], [8.75, 5.97, 6.21], [6.25, 11.06, 7.96], [1.24, 2.01, 1.09], [2.58, 8.76, 5.23], [6.57, 1.86, 1.19], [2.82, 0.68, 4.21], [9.93, 9.78, 4.0], [2.38, 6.02, 9.23], [7.84, 2.16, 9.47], [7.19, 9.02, 5.51], [9.99, 3.79, 11.35], [8.19, 8.1, 9.02], [11.4, 6.59, 3.7], [0.12, 7.55, 7.26], [4.03, 6.83, 0.58], [5.21, 2.24, 6.28], [0.17, 11.29, 6.55], [9.52, 1.69, 2.96], [5.09, 7.16, 3.88], [2.6, 4.68, 5.56], [11.38, 3.9, 7.98], [3.91, 3.36, 11.12]]}}, "density": {"method": "The volume that VASP's r²SCAN gave after the learned potential's quench.", "known_error": "Against 31 measured amorphous metals it was 3% high on average, and its root-mean-square error in a change was 9%.", "g_per_cm3": 6.92}}